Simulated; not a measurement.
{"formula": "VFe4Ga", "space_group": "Cmmm", "property": "magnetic ground state among collinear orders", "method": {"name": "r²SCAN", "program": "dft", "known_error": "On metals of V to Ni other than oxides and halides in our tests, it told rightly whether a magnet has a net moment or is an antiferromagnet in 82 of 96, made strong magnets' net moments 14% too large on average, and gave moments to 13 of 22 that have no magnetic order. Its competing phases and elements may have used any of our builds. Put on one zero, their energies agreed within 0.13 meV per atom in nine of ten, but about one magnetic run in fifty ended in another state."}, "notes": ["The moments are spins alone, and a site's is that within a sphere whose radius is about 0.4 of its atom's shortest bond.", "A label such as Fe1 counts that element's sites, in the structure's order.", "Moments that are too large can reverse the polarisation's sign, as they do in iron.", "r²SCAN puts the magnetic metals Cr, Fe and Co too low in energy beside many of their compounds, so one that has been made can seem unstable, most of all where that element is among its competing phases.", "In our tests r²SCAN made most magnetic metals' net moments too large, a few by over half. A weak moment can be several times too large, and even a large one may not be real."], "caution": "Some of these results are doubtful; see the notes after them.", "values": {"magnetic_order": "ferrimagnetic", "kind_of_order_is_decided_in_this_method": true, "net_moment_μB_per_formula_unit": 8.25, "magnetisation_T": 1.3, "site_moments_μB": {"V": -1.5, "Fe1": 2.67, "Fe2": 2.56, "Ga": -0.05}, "spin_polarisation_at_fermi_level_percent": -12, "list_of_orders": [{"order": "the ground state's order (spins opposed in none of the Fe2–Fe2 pairs at 2.44 Å, none of the Fe1–Fe2 pairs at 2.48 Å, all of the Fe1–V pairs at 2.53 Å, none of the Fe1–Fe1 pairs at 2.91 Å and none of the V–V pairs at 4.18 Å)", "energy_meV_per_magnetic_atom": 0}, {"order": "spins opposed in none of the Fe2–Fe2 pairs at 2.44 Å, none of the Fe1–Fe2 pairs at 2.48 Å and all of the Fe1–Fe1 pairs at 2.91 Å (no moment on V)", "energy_meV_per_magnetic_atom": 36}, {"order": "spins opposed in none of the Fe2–Fe2 pairs at 2.44 Å, half of the Fe1–Fe2 pairs at 2.48 Å, all of the Fe1–V pairs at 2.53 Å, none of the Fe1–Fe1 pairs at 2.91 Å and all of the V–V pairs at 4.18 Å (1.1 μB on V)", "energy_meV_per_magnetic_atom": 127}, {"order": "spins opposed in all of the Fe2–Fe2 pairs at 2.44 Å, half of the Fe1–Fe2 pairs at 2.48 Å, all of the Fe1–V pairs at 2.53 Å, none of the Fe1–Fe1 pairs at 2.91 Å and none of the V–V pairs at 4.18 Å (1.0 μB on V)", "energy_meV_per_magnetic_atom": 204}]}, "structure": {"cell": {"a": 4.138, "b": 8.538, "c": 4.184}, "sites": [["V", "2a", 0, 0, 0], ["Fe", "4i", 0, 0.3297, 0], ["Fe", "4j", 0, 0.174, 0.5], ["Ga", "2c", 0.5, 0, 0.5]], "relaxed_in": "r²SCAN", "starting_structure": "a calculated one from the Alexandria database"}, "ground_state": {"method": "r²SCAN", "program": "dft", "energy_above_hull_meV_per_atom": 22}, "notes_on_the_results": {"notes": ["By their coarse meshes of k-points, the list's energies can be several meV off.", "The polarisation is averaged over about 0.1 eV, and is negative since it favours the minority spin.", "Spins are parallel out to 2.48 Å, and opposed in all of the Fe1–V pairs at 2.53 Å and in all of the Fe2–V pairs at 2.57 Å.", "This is the lowest state found from 31 collinear starts. The list's distances and energies, per V or Fe atom, are from rougher runs with fewer k-points, on the structure relaxed from parallel spins. Some spins of a parallel start turned over by themselves, so there is no relaxed parallel state to compare with. The list leaves out further states, from +143 up."]}}